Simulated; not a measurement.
{"material": "SrHfO₃/PbHfO₃ on LaInO₃(001)", "family": "junctions of perovskite oxides", "design": {"substrate": "LaInO3", "face": "001", "first": "SrHfO3", "second": "PbHfO3"}, "junction": "SrHfO₃/PbHfO₃ on LaInO₃(001)", "structure": "perovskite", "substrate": "LaInO₃", "face": "(001)", "method": {"program": "dft", "version": "0.2.0 for most permittivities and relaxations of superlattices", "settings": "PAW at 520 eV. Each layer is relaxed in r²SCAN as a strained bulk crystal. Its band edges are those of a dielectric-dependent hybrid, which is PBE0 with its share of exact exchange set once to the inverse of the layer's electronic permittivity in r²SCAN. r²SCAN adds the shifts from a finer k-mesh and from spin–orbit coupling. The potentials at the atoms of an r²SCAN superlattice line up the two layers, whose middles are held while the interfaces relax, and the barriers are the mean of its two interfaces'."}, "check_against_measurements": {"summary": "The barrier for holes was compared with five measured junctions (Schafranek et al., 2011; Treske et al., 2015; Baniecki et al., 2017; Kim et al., 2019; Hoffmann et al., 2026), which are too few for a verdict. Two of the five are photoemission values that their authors think 0.3 and 0.4 eV too small, and two more junctions were left out since laboratories disagree. Its mean error was 0.58 eV in a value, more than the measured values' mean size of 0.34 eV, and 0.43 eV in a change between two junctions, which beats predicting no change (0.73 eV) only through one of the five. Two barriers calculated as 1.1 eV were measured as 0.16 and 0.30 eV, and one calculated as −0.54 eV as 0.15 eV. HSE06, which hadn't been chosen beforehand, did better on the same five, with 0.37 eV in a value and 0.16 eV in a change. The barrier for electrons did worse than predicting no change, with a mean error of 1.2 eV on six junctions, whose values were derived from valence offsets and gaps, or from tunnelling fits that their authors call underestimates (Kim et al., 2017 and 2019; Cho et al., 2021). Alloys and the gaps are unchecked.", "properties": {"barrier for holes": {"bar": "missed, with too few cases, an error in a change of 0.43 eV, against a bar of 0.35 and 0.73 for predicting no change, and an error in a value of 0.58 eV, against a bar of 0.17", "least_change_taken_as_resolved": "0.75 eV"}}, "failed": {"barrier for electrons": "an error in a change of 0.83 eV, against a bar of 0.13 and 0.27 for predicting no change"}}, "warnings": "An alloy is one small ordered cell, the interfaces are undoped, and the atoms don't vibrate. Whether a layer could be grown, or would relax its strain, separate or take another structure, is untested. Each bulk layer keeps a centre of inversion, so a ferroelectric is calculated unpolarised. The superlattice's free planes can polarise. In five junctions with a titanate, barring their moves in the plane changed the r²SCAN line-up by up to 0.05 eV. Relaxed in the DFT code's r²SCAN, eleven alloys' lattice constants lay from 0.1% below to 0.8% above the interpolated ones, so an alloy's strains can be out by that much. Two B cations in equal amounts are in rock-salt order, whose gap may be far from a random alloy's. The layers share an AO plane at one interface and a BO₂ plane at the other, and the barriers are the mean of the two. Those planes leave no charge even where the cations' valences differ, so any electron gas is left out.", "definitions": "The barrier for electrons is the second layer's conduction edge less the first's, and that for holes is the first's valence edge less the second's. Of the four methods, the last is the result, and the only one that the check against measurements speaks of. The substrate only sets the lattice in the plane. Strain is positive under tension, against a lattice that in an alloy is interpolated linearly between calculated ones.", "barriers_from_the_first_layer_into_the_second_eV": {"r²SCAN": {"electrons": -1.172, "holes": -0.626}, "HSE06": {"electrons": -1.368, "holes": -0.911}, "dielectric-dependent hybrid": {"electrons": -1.576, "holes": -1.262}, "that hybrid with spin–orbit coupling": {"electrons": -1.862, "holes": -1.191}}, "calculated_alignment": "straddling (type I)", "layers": [{"material": "SrHfO₃", "is_an_ordered_model_of_an_alloy": false, "strains_along_the_cell_vectors_in_the_plane_percent": [1.02, 1.02], "principal_strains_in_the_plane_percent": [1.02, 1.02], "strain_along_the_growth_percent": -0.7, "mean_bonds_A": {"Hf–O": 2.09}, "mean_B_O_B_angles_degrees": {"in the plane": 159.4, "across the plane": 156.2}, "electronic_permittivity_r2scan": 4.08, "share_of_exact_exchange": 0.245, "orbitals_of_the_edges_r2scan": {"valence": {"O 2p": 0.981, "Hf 5p": 0.008, "Hf 4f": 0.009}, "conduction": {"O 2p": 0.017, "Hf 5d": 0.964, "Sr 5s": 0.013}}, "gap_eV": {"r²SCAN": 4.754, "HSE06": 5.804, "dielectric-dependent hybrid": 6.518, "that hybrid with spin–orbit coupling": 6.386}, "structure_before_relaxing_A": {"symbols": ["O", "O", "O", "O", "O", "O", "O", "O", "O", "O", "O", "O", "Hf", "Hf", "Hf", "Hf", "Sr", "Sr", "Sr", "Sr"], "cell": [[5.839, 0.0, 0.0], [0.0, 5.839, 0.0], [0.0, 0.0, 8.124343]], "positions": [[1.313775, 1.605725, -0.203112], [4.233275, 1.313775, 0.203112], [1.605725, 4.525225, -0.203112], [4.525225, 4.233275, 0.203112], [0.291944, 0.0, 2.031086], [2.627556, 2.9195, 2.031086], [1.313775, 1.605725, 4.265284], [4.233275, 1.313775, 3.859059], [1.605725, 4.525225, 4.265284], [4.525225, 4.233275, 3.859059], [-0.291944, 0.0, 6.093257], [3.211444, 2.9195, 6.093257], [0.0, 0.0, 0.0], [2.9195, 2.9195, 0.0], [0.0, 0.0, 4.062172], [2.9195, 2.9195, 4.062172], [2.9195, 0.0, 2.031086], [0.0, 2.9195, 2.031086], [2.9195, 0.0, 6.093257], [0.0, 2.9195, 6.093257]]}, "structure_after_relaxing_A": {"symbols": ["O", "O", "O", "O", "O", "O", "O", "O", "O", "O", "O", "O", "Hf", "Hf", "Hf", "Hf", "Sr", "Sr", "Sr", "Sr"], "cell": [[5.839, 0.0, 0.0], [0.0, 5.839, 0.0], [0.0, 0.0, 8.116554]], "positions": [[1.303327, 1.617306, 7.813027], [4.222827, 1.302194, 0.303527], [1.616173, 4.536806, 7.813027], [4.535673, 4.221694, 0.303527], [0.419897, 0.085104, 2.029138], [2.499603, 3.004604, 2.029138], [1.303327, 1.617306, 4.361804], [4.222827, 1.302194, 3.75475], [1.616173, 4.536806, 4.361804], [4.535673, 4.221694, 3.75475], [5.419103, -0.085104, 6.087415], [3.339397, 2.834396, 6.087415], [0.0, -0.0, 0.0], [2.9195, 2.9195, 0.0], [-0.0, -0.0, 4.058277], [2.9195, 2.9195, 4.058277], [2.952037, -0.139481, 2.029138], [-0.032537, 2.780019, 2.029138], [2.886963, 0.139481, 6.087415], [0.032537, 3.058981, 6.087415]]}}, {"material": "PbHfO₃", "is_an_ordered_model_of_an_alloy": false, "strains_along_the_cell_vectors_in_the_plane_percent": [0.43, 0.43], "principal_strains_in_the_plane_percent": [0.43, 0.43], "strain_along_the_growth_percent": -0.48, "mean_bonds_A": {"Hf–O": 2.091}, "mean_B_O_B_angles_degrees": {"in the plane": 160.2, "across the plane": 158.4}, "electronic_permittivity_r2scan": 5.76, "share_of_exact_exchange": 0.174, "orbitals_of_the_edges_r2scan": {"valence": {"O 2p": 0.767, "Pb 6s": 0.223, "Pb 6p": 0.005}, "conduction": {"O 2s": 0.149, "O 2p": 0.059, "Hf 5s": 0.01, "Hf 6s": 0.006, "Hf 5d": 0.059, "Pb 6p": 0.719}}, "gap_eV": {"r²SCAN": 2.956, "HSE06": 3.525, "dielectric-dependent hybrid": 3.68, "that hybrid with spin–orbit coupling": 3.333}, "structure_before_relaxing_A": {"symbols": ["O", "O", "O", "O", "O", "O", "O", "O", "O", "O", "O", "O", "Hf", "Hf", "Hf", "Hf", "Pb", "Pb", "Pb", "Pb"], "cell": [[5.839, 0.0, 0.0], [0.0, 5.839, 0.0], [0.0, 0.0, 8.20086]], "positions": [[1.313775, 1.605725, -0.205027], [4.233275, 1.313775, 0.205027], [1.605725, 4.525225, -0.205027], [4.525225, 4.233275, 0.205027], [0.291942, 0.0, 2.050215], [2.627558, 2.9195, 2.050215], [1.313775, 1.605725, 4.305457], [4.233275, 1.313775, 3.895403], [1.605725, 4.525225, 4.305457], [4.525225, 4.233275, 3.895403], [-0.291942, 0.0, 6.150645], [3.211442, 2.9195, 6.150645], [0.0, 0.0, 0.0], [2.9195, 2.9195, 0.0], [0.0, 0.0, 4.10043], [2.9195, 2.9195, 4.10043], [2.9195, 0.0, 2.050215], [0.0, 2.9195, 2.050215], [2.9195, 0.0, 6.150645], [0.0, 2.9195, 6.150645]]}, "structure_after_relaxing_A": {"symbols": ["O", "O", "O", "O", "O", "O", "O", "O", "O", "O", "O", "O", "Hf", "Hf", "Hf", "Hf", "Pb", "Pb", "Pb", "Pb"], "cell": [[5.839, 0.0, 0.0], [0.0, 5.839, 0.0], [0.0, 0.0, 8.182287]], "positions": [[1.321374, 1.596707, 7.878526], [4.240874, 1.322793, 0.303762], [1.598126, 4.516207, 7.878526], [4.517626, 4.242293, 0.303762], [0.388986, 0.024381, 2.045572], [2.530514, 2.943881, 2.045572], [1.321374, 1.596707, 4.394905], [4.240874, 1.322793, 3.787382], [1.598126, 4.516207, 4.394905], [4.517626, 4.242293, 3.787382], [5.450014, -0.024381, 6.136715], [3.308486, 2.895119, 6.136715], [0.0, -0.0, -0.0], [2.9195, 2.9195, -0.0], [0.0, -0.0, 4.091144], [2.9195, 2.9195, 4.091144], [2.979237, -0.038342, 2.045572], [-0.059737, 2.881158, 2.045572], [2.859763, 0.038342, 6.136715], [0.059737, 2.957842, 6.136715]]}}], "superlattice": {"thicknesses_A": {"PbHfO₃": 22.5, "SrHfO₃": 26.4}, "atoms_held": [1, 3, 6, 8, 11, 14, 17, 20, 23, 26, 29, 31, 34, 36, 39, 42, 45, 48, 51, 53, 56, 59, 63, 66, 70, 73, 76, 79, 82, 85, 89, 92, 95, 98, 102, 105, 108, 111, 115, 118], "structure_before_relaxing_A": {"symbols": ["O", "O", "O", "O", "O", "O", "O", "O", "O", "O", "O", "O", "O", "O", "O", "O", "O", "O", "O", "O", "O", "O", "O", "O", "O", "O", "O", "O", "O", "O", "O", "O", "O", "Hf", "Hf", "Hf", "Hf", "Hf", "Hf", "Hf", "Hf", "Hf", "Hf", "Hf", "Pb", "Pb", "Pb", "Pb", "Pb", "Pb", "Pb", "Pb", "Pb", "Pb", "Pb", "O", "O", "O", "O", "O", "O", "O", "O", "O", "O", "O", "O", "O", "O", "O", "O", "O", "O", "O", "O", "O", "O", "O", "O", "O", "O", "O", "O", "O", "O", "O", "O", "O", "O", "O", "O", "O", "O", "O", "Hf", "Hf", "Hf", "Hf", "Hf", "Hf", "Hf", "Hf", "Hf", "Hf", "Hf", "Hf", "Hf", "Sr", "Sr", "Sr", "Sr", "Sr", "Sr", "Sr", "Sr", "Sr", "Sr", "Sr", "Sr", "Sr"], "cell": [[5.839, 0.0, 0.0], [0.0, 5.839, 0.0], [0.0, 0.0, 48.88009]], "positions": [[1.321374, 1.596707, 48.576329], [1.321374, 1.596707, 7.878526], [1.321374, 1.596707, 16.060813], [4.240874, 1.322793, 8.486049], [4.240874, 1.322793, 16.668336], [1.598126, 4.516207, 48.576329], [1.598126, 4.516207, 7.878526], [1.598126, 4.516207, 16.060813], [4.517626, 4.242293, 8.486049], [4.517626, 4.242293, 16.668336], [0.388986, 0.024381, 2.045572], [0.388986, 0.024381, 10.227859], [0.388986, 0.024381, 18.410146], [2.530514, 2.943881, 2.045572], [2.530514, 2.943881, 10.227859], [2.530514, 2.943881, 18.410146], [1.321374, 1.596707, 4.394905], [1.321374, 1.596707, 12.577192], [1.321374, 1.596707, 20.759479], [4.240874, 1.322793, 3.787382], [4.240874, 1.322793, 11.969669], [4.240874, 1.322793, 20.151956], [1.598126, 4.516207, 4.394905], [1.598126, 4.516207, 12.577192], [1.598126, 4.516207, 20.759479], [4.517626, 4.242293, 3.787382], [4.517626, 4.242293, 11.969669], [4.517626, 4.242293, 20.151956], [5.450014, 5.814619, 6.136715], [5.450014, 5.814619, 14.319002], [3.308486, 2.895119, 6.136715], [3.308486, 2.895119, 14.319002], [3.308486, 2.895119, 22.501289], [0.0, 0.0, -0.0], [0.0, 0.0, 8.182287], [0.0, 0.0, 16.364574], [2.9195, 2.9195, 8.182287], [2.9195, 2.9195, 16.364574], [0.0, 0.0, 4.091144], [0.0, 0.0, 12.273431], [0.0, 0.0, 20.455718], [2.9195, 2.9195, 4.091144], [2.9195, 2.9195, 12.273431], [2.9195, 2.9195, 20.455718], [2.979237, 5.800658, 2.045572], [2.979237, 5.800658, 10.227859], [2.979237, 5.800658, 18.410146], [5.779263, 2.881158, 2.045572], [5.779263, 2.881158, 10.227859], [5.779263, 2.881158, 18.410146], [2.859763, 0.038342, 6.136715], [2.859763, 0.038342, 14.319002], [0.059737, 2.957842, 6.136715], [0.059737, 2.957842, 14.319002], [0.059737, 2.957842, 22.501289], [1.303327, 1.617306, 24.226901], [1.303327, 1.617306, 32.343455], [1.303327, 1.617306, 40.460009], [4.222827, 1.302194, 24.833955], [4.222827, 1.302194, 32.950509], [4.222827, 1.302194, 41.067063], [4.222827, 1.302194, 0.303527], [1.616173, 4.536806, 24.226901], [1.616173, 4.536806, 32.343455], [1.616173, 4.536806, 40.460009], [4.535673, 4.221694, 24.833955], [4.535673, 4.221694, 32.950509], [4.535673, 4.221694, 41.067063], [4.535673, 4.221694, 0.303527], [0.419897, 0.085104, 26.559566], [0.419897, 0.085104, 34.67612], [0.419897, 0.085104, 42.792674], [2.499603, 3.004604, 26.559566], [2.499603, 3.004604, 34.67612], [2.499603, 3.004604, 42.792674], [1.303327, 1.617306, 28.892232], [1.303327, 1.617306, 37.008786], [1.303327, 1.617306, 45.12534], [4.222827, 1.302194, 28.285178], [4.222827, 1.302194, 36.401732], [4.222827, 1.302194, 44.518286], [1.616173, 4.536806, 28.892232], [1.616173, 4.536806, 37.008786], [1.616173, 4.536806, 45.12534], [4.535673, 4.221694, 28.285178], [4.535673, 4.221694, 36.401732], [4.535673, 4.221694, 44.518286], [5.419103, 5.753896, 22.501289], [5.419103, 5.753896, 30.617843], [5.419103, 5.753896, 38.734397], [5.419103, 5.753896, 46.850951], [3.339397, 2.834396, 30.617843], [3.339397, 2.834396, 38.734397], [3.339397, 2.834396, 46.850951], [0.0, 0.0, 24.530428], [0.0, 0.0, 32.646982], [0.0, 0.0, 40.763536], [2.9195, 2.9195, 24.530428], [2.9195, 2.9195, 32.646982], [2.9195, 2.9195, 40.763536], [2.9195, 2.9195, 0.0], [0.0, 0.0, 28.588705], [0.0, 0.0, 36.705259], [0.0, 0.0, 44.821813], [2.9195, 2.9195, 28.588705], [2.9195, 2.9195, 36.705259], [2.9195, 2.9195, 44.821813], [2.952037, 5.699519, 26.559566], [2.952037, 5.699519, 34.67612], [2.952037, 5.699519, 42.792674], [5.806463, 2.780019, 26.559566], [5.806463, 2.780019, 34.67612], [5.806463, 2.780019, 42.792674], [2.886963, 0.139481, 22.501289], [2.886963, 0.139481, 30.617843], [2.886963, 0.139481, 38.734397], [2.886963, 0.139481, 46.850951], [0.032537, 3.058981, 30.617843], [0.032537, 3.058981, 38.734397], [0.032537, 3.058981, 46.850951]]}, "structure_after_relaxing_A": {"symbols": ["O", "O", "O", "O", "O", "O", "O", "O", "O", "O", "O", "O", "O", "O", "O", "O", "O", "O", "O", "O", "O", "O", "O", "O", "O", "O", "O", "O", "O", "O", "O", "O", "O", "Hf", "Hf", "Hf", "Hf", "Hf", "Hf", "Hf", "Hf", "Hf", "Hf", "Hf", "Pb", "Pb", "Pb", "Pb", "Pb", "Pb", "Pb", "Pb", "Pb", "Pb", "Pb", "O", "O", "O", "O", "O", "O", "O", "O", "O", "O", "O", "O", "O", "O", "O", "O", "O", "O", "O", "O", "O", "O", "O", "O", "O", "O", "O", "O", "O", "O", "O", "O", "O", "O", "O", "O", "O", "O", "O", "Hf", "Hf", "Hf", "Hf", "Hf", "Hf", "Hf", "Hf", "Hf", "Hf", "Hf", "Hf", "Hf", "Sr", "Sr", "Sr", "Sr", "Sr", "Sr", "Sr", "Sr", "Sr", "Sr", "Sr", "Sr", "Sr"], "cell": [[5.839, 0.0, 0.0], [0.0, 5.839, 0.0], [0.0, 0.0, 48.88009]], "positions": [[1.336373, 1.572735, 48.531804], [1.321374, 1.596707, 7.878526], [1.308176, 1.609639, 16.057303], [4.240874, 1.322793, 8.486049], [4.244111, 1.328452, 16.655045], [1.583714, 4.492476, 48.531967], [1.598126, 4.516207, 7.878526], [1.593285, 4.515673, 16.077607], [4.517626, 4.242293, 8.486049], [4.513042, 4.249213, 16.652365], [0.286254, -0.157097, 2.037202], [0.388986, 0.024381, 10.227859], [0.355365, 0.160279, 18.412701], [2.632739, 2.761982, 2.037448], [2.530514, 2.943881, 10.227859], [2.522034, 2.814249, 18.407546], [1.392866, 1.513045, 4.386347], [1.321374, 1.596707, 12.577192], [1.333067, 1.591134, 20.76731], [4.23762, 1.301217, 3.842711], [4.240874, 1.322793, 11.969669], [4.232982, 1.320755, 20.175267], [1.5258, 4.431934, 4.386166], [1.598126, 4.516207, 12.577192], [1.622289, 4.543874, 20.743454], [4.520421, 4.220877, 3.842744], [4.517626, 4.242293, 11.969669], [4.496748, 4.271551, 20.204775], [5.45196, 5.726742, 6.138176], [5.450014, 5.814619, 14.319002], [3.305453, 2.805328, 6.138187], [3.308486, 2.895119, 14.319002], [3.270915, 2.806091, 22.491654], [0.017053, 0.049379, -0.029222], [0.0, 0.0, 8.182287], [-0.001905, -0.021892, 16.355902], [2.9195, 2.9195, 8.182287], [2.931009, 2.941601, 16.361769], [0.001994, 0.048675, 4.10343], [0.0, 0.0, 12.273431], [0.017299, -0.049674, 20.459395], [2.917381, 2.968477, 4.102945], [2.9195, 2.9195, 12.273431], [2.92349, 2.959585, 20.453558], [2.995806, 6.112205, 2.038393], [2.979237, 5.800658, 10.227859], [3.004851, 5.938853, 18.429414], [5.76268, 3.192037, 2.038401], [5.779263, 2.881158, 10.227859], [5.838321, 2.720875, 18.400215], [2.869727, 0.190356, 6.131044], [2.859763, 0.038342, 14.319002], [0.052323, 3.108199, 6.129933], [0.059737, 2.957842, 14.319002], [0.060544, 2.743055, 22.497877], [1.313967, 1.6252, 24.269817], [1.303327, 1.617306, 32.343455], [1.304545, 1.617205, 40.456422], [4.240937, 1.326051, 24.849025], [4.222827, 1.302194, 32.950509], [4.223872, 1.304519, 41.064597], [4.188565, 1.251438, 0.196191], [1.667024, 4.588867, 24.274568], [1.616173, 4.536806, 32.343455], [1.614927, 4.536715, 40.456426], [4.521702, 4.255663, 24.857832], [4.535673, 4.221694, 32.950509], [4.534543, 4.22403, 41.064552], [4.570495, 4.170392, 0.19651], [0.416199, 0.101073, 26.560428], [0.419897, 0.085104, 34.67612], [0.421053, 0.086869, 42.785935], [2.502306, 2.998257, 26.563247], [2.499603, 3.004604, 34.67612], [2.498249, 3.006453, 42.785897], [1.304252, 1.617736, 28.892655], [1.303327, 1.617306, 37.008786], [1.296126, 1.62683, 45.110224], [4.224312, 1.301579, 28.29426], [4.222827, 1.302194, 36.401732], [4.218031, 1.299838, 44.514151], [1.619807, 4.539477, 28.891612], [1.616173, 4.536806, 37.008786], [1.623019, 4.546181, 45.110043], [4.541365, 4.218526, 28.28554], [4.535673, 4.221694, 36.401732], [4.540035, 4.219516, 44.513935], [5.450686, 5.985858, 22.496139], [5.419655, 5.752602, 30.618733], [5.419103, 5.753896, 38.734397], [5.428227, 5.744967, 46.838471], [3.339882, 2.835829, 30.619419], [3.339397, 2.834396, 38.734397], [3.330141, 2.825893, 46.83836], [0.007636, -0.043901, 24.539676], [0.0, 0.0, 32.646982], [-0.000196, 0.000921, 40.759301], [2.936748, 2.927785, 24.539348], [2.9195, 2.9195, 32.646982], [2.919571, 2.92045, 40.759216], [2.90265, 2.968885, -0.029548], [-0.000192, -0.003026, 28.591574], [0.0, 0.0, 36.705259], [0.003192, 0.004636, 44.810285], [2.921635, 2.921095, 28.589796], [2.9195, 2.9195, 36.705259], [2.915502, 2.924311, 44.81016], [2.949009, 5.711597, 26.559012], [2.952037, 5.699519, 34.67612], [2.951764, 5.700971, 42.787468], [5.810725, 2.755078, 26.561578], [5.806463, 2.780019, 34.67612], [5.806474, 2.781354, 42.787604], [2.905798, 0.133481, 22.491267], [2.887362, 0.140939, 30.617349], [2.886963, 0.139481, 38.734397], [2.89931, 0.160497, 46.838366], [0.032794, 3.056974, 30.616768], [0.032537, 3.058981, 38.734397], [0.019932, 3.079781, 46.838887]]}}, "run_times": ["r²SCAN relaxation of a strained layer in the DFT code, 4 runs (20 atoms): 48 to 85 s each on 16 vCPUs (AMD EPYC, Intel Xeon).", "r²SCAN bands and permittivity of a strained layer in the DFT code, 2 runs (20 atoms): 79 to 465 s each on 16 vCPUs (AMD EPYC, Intel Xeon).", "r²SCAN, HSE06, dielectric-dependent hybrid and spin–orbit levels of a strained layer in the DFT code, 2 runs (20 atoms): 209 to 246 s each on 16 vCPUs (AMD EPYC, Intel Xeon).", "r²SCAN relaxation of the superlattice (120 atoms): 576 s on 16 vCPUs (Intel Xeon)."]}